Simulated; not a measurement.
{"formula": "CePd2Ge2", "space_group": "I4/mmm", "property": "a calculation that gave no result", "of": {"calculation": "the vibrations' shifts with pressure"}, "method": {"name": "the vibrations' shifts with pressure, for the crystal as relaxed in r²SCAN", "program": "dft"}, "notes": ["The remaining notes are on the crystal's structure and ground state.", "r²SCAN leaves the 4f electron of trivalent Ce at the Fermi level, which can make an insulator a metal. A partly filled 4f shell has several states in r²SCAN, and a calculation can end in one that is up to 0.1 eV per atom above the lowest.", "r²SCAN can give a metal moments that are too large, or that the real one lacks, and can choose the wrong order."], "caution": "The crystal's structure or ground state is in some doubt; see the notes after the results.", "structure": {"cell": {"a": 4.348, "c": 10.078}, "sites": [["Ce", "2a", 0, 0, 0], ["Pd", "4d", 0, 0.5, 0.25], ["Ge", "4e", 0, 0, 0.3775]], "relaxed_in": "r²SCAN", "starting_structure": "a calculated one from the Materials Project"}, "ground_state": {"method": "r²SCAN", "program": "dft", "energy_above_hull_meV_per_atom": 0, "magnetic_order": "antiferromagnetic"}, "notes_on_the_results": {"notes": ["No shifts with pressure are given, since the energy jumps in a strained cell, as it does where the electrons end in another state.", "The remaining notes are on the crystal's structure and ground state.", "Learned potentials relaxed some other structures of this formula and put them higher, and DFT didn't calculate them, so one may still be lower."]}, "run_times": {"this_calculation": ["r²SCAN relaxation in a fixed cell, 9 runs (10 atoms, 480 k-points, spin-polarised): from 57 s (1 step) to 5.1 min (3 steps) on 16 vCPUs (AMD EPYC), summing to 20 min."]}}